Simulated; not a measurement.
{"formula": "ZnWO4", "space_group": "C2/c", "property": "spin–orbit splittings at the band edges", "method": {"name": "r²SCAN with spin–orbit coupling", "program": "dft", "known_error": "In our tests on 11 semiconductors with no atom heavier than tellurium, r²SCAN's split-off energies were typically 5% under the measured ones (in Carrier and Wei, arXiv:cond-mat/0403409), while its gaps are usually too narrow, and its spin splittings have had only one test against measurement (Sakano et al., arXiv:1205.3005)."}, "notes": ["The bands, and so the gap, were made self-consistent with spin–orbit coupling, with no atom moved.", "The crystal has an inversion, which with time reversal keeps every level twofold, so no band's spins are split.", "Coordinates of k are in the reciprocal axes of the conventional cell.", "The remaining notes are on the crystal's structure and ground state.", "In a wide-gap oxide of Ti, V, Nb, Ta, Mo or W, the gap in r²SCAN+rVV10 is typically 0 to 15% below the measured edge of absorption, by our tests."], "caution": "The crystal's structure or ground state is in some doubt; see the notes after the results.", "structure": {"cell": {"a": 6.424, "b": 12.383, "c": 4.757, "beta": 131.7}, "sites": [["Zn", "4e", 0, 0.119, 0.25], ["W", "4e", 0, 0.5914, 0.25], ["O", "8f", 0.2251, 0.4551, 0.2557], ["O", "8f", 0.2282, 0.3222, 0.7672]], "relaxed_in": "r²SCAN+rVV10", "starting_structure": "a calculated one from the Alexandria database"}, "values": {"r²SCAN_gap_without_the_coupling_eV": 3.54, "r²SCAN_gap_with_the_coupling_eV": 3.52, "valence_top_at": "near k = (0.54, 0.96, −0.36)", "conduction_bottom_at": "Γ", "valence_spin_splitting_meV": 0, "valence_spin_splitting_coefficient_α_eV_Å": 0, "conduction_spin_splitting_meV": 0, "conduction_spin_splitting_coefficient_α_eV_Å": 0}, "ground_state": {"method": "r²SCAN+rVV10", "program": "dft", "energy_above_hull_meV_per_atom": 67, "magnetic_order": "none"}, "notes_on_the_results": {"notes": ["Without the coupling, neither edge is a threefold level that lies clear of the other bands, so no split-off energy is given.", "The remaining notes are on the crystal's structure and ground state.", "The crystal lies 67 meV per atom above another structure of this formula, a measured one (COD 1520641) in space group P2/c."]}, "run_times": {"this_property": ["r²SCAN single point, 2 runs (12 atoms): 7 s (75 k-points) and 11 s (252 k-points) on 4 vCPUs (AMD EPYC).", "r²SCAN single point with band energies (12 atoms, 75 k-points, bands at 142 k-points): 6 s on 16 vCPUs (AMD EPYC).", "r²SCAN single point with band energies, 2 runs (12 atoms, 75 k-points, bands at 30 k-points): 6 to 9 s each on 4 vCPUs (AMD EPYC).", "r²SCAN+SOC single point with band energies (12 atoms, 75 k-points, with a search for the band edges over many further k-points): 12 s on 16 vCPUs (AMD EPYC).", "Together these used 7.0 vCPU-minutes."]}}